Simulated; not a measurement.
{"formula": "MgZrNi2Sb2", "space_group": "I-42d", "property": "Raman spectrum", "method": {"name": "harmonic modes at Γ, from force constants, Born charges and Raman tensors by perturbation theory in r²SCAN, with Placzek's formula for a powder's areas at 532 nm and 300 K, off resonance", "program": "The DFT code, with our own scripts for the modes, their symmetries and their areas", "known_error": "In our tests on 40 insulators, half of 110 measured Raman lines were met within 1.4%, and nine in ten within 7%."}, "notes": ["Strongest means of largest area. Widths aren't calculated, and a narrow line may stand taller.", "Only a few kinds of bond are examined in naming a mode's motion, so it may also stretch others.", "Stability away from Γ wasn't calculated.", "The values leave out spin–orbit coupling."], "caution": "Some of these results are doubtful; see the notes after them.", "values": {"lines_allowed_by_symmetry": 20, "strongest_line_cm-1": null, "strongest_line_percent_of_area": null, "strongest_line_efficiency_1e-9_per_cm_per_sr": null, "total_efficiency_1e-9_per_cm_per_sr": null, "lines": [{"frequency_cm-1": 110, "symmetry": "E", "area_percent_of_strongest": null, "kinetic_energy_and_motion": "Sb 79%"}, {"frequency_cm-1": 115, "symmetry": "E", "area_percent_of_strongest": null, "kinetic_energy_and_motion": "Sb 79%"}, {"frequency_cm-1": 115, "symmetry": "B1", "area_percent_of_strongest": null, "kinetic_energy_and_motion": "Sb 69%, Zr 22%"}, {"frequency_cm-1": 123, "symmetry": "E", "area_percent_of_strongest": null, "kinetic_energy_and_motion": "Sb 68%, Zr 27%"}, {"frequency_cm-1": 143, "symmetry": "A1", "area_percent_of_strongest": null, "kinetic_energy_and_motion": "Sb 89%"}, {"frequency_cm-1": 166, "symmetry": "E", "area_percent_of_strongest": null, "kinetic_energy_and_motion": "Ni 76%, Zr 17%"}, {"frequency_cm-1": 169, "symmetry": "E", "area_percent_of_strongest": null, "kinetic_energy_and_motion": "Ni 80%; stretches Ni–Sb"}, {"frequency_cm-1": 175, "symmetry": "B2", "area_percent_of_strongest": null, "kinetic_energy_and_motion": "Ni 48%, Zr 29%, Sb 16%; stretches Ni–Sb"}, {"frequency_cm-1": 178, "symmetry": "B1", "area_percent_of_strongest": null, "kinetic_energy_and_motion": "Ni 53%, Zr 37%"}, {"frequency_cm-1": 196, "symmetry": "B2", "area_percent_of_strongest": null, "kinetic_energy_and_motion": "Ni 60%, Sb 26%; stretches Ni–Sb"}, {"frequency_cm-1": 201, "symmetry": "E", "area_percent_of_strongest": null, "kinetic_energy_and_motion": "Sb 48%, Ni 41%; stretches Ni–Sb"}, {"frequency_cm-1": 213, "symmetry": "A1", "area_percent_of_strongest": null, "kinetic_energy_and_motion": "Ni 89%; stretches Ni–Sb"}, {"frequency_cm-1": 219, "symmetry": "B1", "area_percent_of_strongest": null, "kinetic_energy_and_motion": "Ni 45%, Zr 37%"}, {"frequency_cm-1": 219, "symmetry": "B2", "area_percent_of_strongest": null, "kinetic_energy_and_motion": "Ni 57%, Zr 37%; stretches Ni–Sb"}, {"frequency_cm-1": 230, "symmetry": "E", "area_percent_of_strongest": null, "kinetic_energy_and_motion": "Zr 45%, Ni 35%"}, {"frequency_cm-1": 238, "symmetry": "E", "area_percent_of_strongest": null, "kinetic_energy_and_motion": "Zr 51%, Sb 28%, Ni 20%"}, {"frequency_cm-1": 244, "symmetry": "E", "area_percent_of_strongest": null, "kinetic_energy_and_motion": "Mg 69%, Sb 18%"}, {"frequency_cm-1": 249, "symmetry": "E", "area_percent_of_strongest": null, "kinetic_energy_and_motion": "Mg 70%"}, {"frequency_cm-1": 250, "symmetry": "B2", "area_percent_of_strongest": null, "kinetic_energy_and_motion": "Mg 85%"}, {"frequency_cm-1": 259, "symmetry": "B1", "area_percent_of_strongest": null, "kinetic_energy_and_motion": "Mg 79%, Sb 17%"}], "optical_modes_by_where_symmetry_allows_them": {"Raman": "2A1 + 4B1", "Raman and infrared": "4B2 + 10E", "neither Raman nor infrared": "3A2"}, "mean_electronic_permittivity": 18.63}, "structure": {"cell": {"a": 6.079, "c": 12.156}, "sites": [["Mg", "4a", 0, 0, 0], ["Zr", "4b", 0, 0, 0.5], ["Ni", "8d", 0.261, 0.25, 0.125], ["Sb", "8c", 0, 0, 0.2457]], "relaxed_in": "r²SCAN", "starting_structure": "a calculated one from the Open Quantum Materials Database"}, "ground_state": {"method": "r²SCAN", "program": "dft", "energy_above_hull_meV_per_atom": 0, "magnetic_order": "none"}, "notes_on_the_results": {"notes": ["In r²SCAN the least direct gap is only 0.35 eV, under our limit of 0.7 eV, below which a response of third order depends strongly on the gap, and may not be converged. So the lines' areas are unsettled, and nothing that rests on them counts as a value.", "By the unsettled areas, the line of largest area, at 201 cm⁻¹ and of symmetry E, has an efficiency of 3840 × 10⁻⁹ per cm and steradian, and 25% of the area of all the transverse lines. Together, they have 15242 × 10⁻⁹ per cm and steradian.", "The line at 213 cm⁻¹ is 77% as strong as the strongest, so the calculation's error could make them change places.", "With a least direct gap of only 0.35 eV in r²SCAN, the Raman strengths are rough, and in our test a gap of 1.2 eV gave ZnO the wrong strongest line. They grow fast as a gap narrows, so any error in the gap shows in them, and a laser of 2.33 eV that is near the real gap, or above it, gives other strengths, by resonance.", "Polar modes are given at their transverse frequencies, with only the Raman area that is scattered within about 15 cm⁻¹ of those. Their longitudinal and oblique waves scatter at other frequencies, up to 267 cm⁻¹, and are left out of the lines, the total and the shares.", "The remaining notes are on the crystal's structure and ground state.", "Without spin–orbit coupling, a narrow gap in r²SCAN of a compound of Sb, Te, Hg or Tl can be too wide as well as too narrow."]}, "run_times": {"this_property": ["r²SCAN DFPT Γ-point phonons, permittivity and Born charges with their ground state (12 atoms, 200 k-points, further k-points of its own for the field's response): 99 s on 16 vCPUs (AMD EPYC).", "r²SCAN DFPT Raman tensors and χ⁽²⁾ with their ground state (12 atoms, 4×4×4 k-mesh, 7×7×7 k-mesh for the density and further k-points of its own for the field's response): 10 min on 16 vCPUs (AMD EPYC).", "Together these used 3.2 vCPU-hours."]}}